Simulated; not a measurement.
{"formula": "GeSi2O6", "space_group": "C2/c", "property": "point defect", "of": {"defect": "P on Si's site"}, "method": {"name": "DD-RSH-CAM supercell at one k-point, with the atoms held where r²SCAN left them after a search in PBEsol, and corrected for its size", "program": "VASP 6.6.1, with our DFT code for the band gap and the permittivities, and pydefect 0.10.1 for the correction", "known_error": "Seventeen donors' levels were 0.19 eV from measured ones on average, but the six deeper than 0.1 eV were 0.4 off and the worst 1.7."}, "notes": ["Charges from +1 to −1 were calculated, in a supercell of 72 atoms whose images lie 10.5 Å apart. There, at one mean-value k-point, away from Γ, VASP relaxed eleven defect structures with PBEsol, and then, with r²SCAN, the best at each charge that the defect held. A relaxation stops, often at its first step in the second functional, once it is predicted to gain under 4 meV more in the first or 8 meV in the second, and that gain is counted. One that runs out of steps may have up to 50 meV left. The size correction (after Kumagai and Oba) uses a static permittivity of 3.7 to 5.1 by axis.", "Only the nearest neighbours are listed, so longer bonds may be left out.", "In our tests on nine oxides of Zn, Cd or main-group metals, DD-RSH-CAM's gap was always wider than the measured one, by 0.7 eV on average. So this gap may be too wide, and levels may lie nearer one edge or both than is given.", "The remaining notes are on the crystal's structure and ground state.", "The gap in r²SCAN is typically 20 to 30% too narrow, by our tests."], "caution": "Some of these results are doubtful; see the notes after them.", "structure": {"cell": {"a": 10.458, "b": 10.718, "c": 5.202, "beta": 120.38}, "sites": [["Ge", "4e", 0, 0.2088, 0.25], ["Si", "8f", 0.2117, 0.4201, 0.2928], ["O", "8f", 0.1145, 0.1161, 0.5543], ["O", "8f", 0.1092, 0.297, 0.1539], ["O", "8f", 0.1745, 0.4807, 0.5319]], "relaxed_in": "r²SCAN", "starting_structure": "a calculated one from the Alexandria database"}, "values": {"host_band_gap_eV": 9.83, "stable_charges": [1, -1], "transition_levels": [{"charges": "+1/-1", "above_valence_band_eV": 7.64, "below_conduction_band_eV": 2.19}]}, "ground_state": {"method": "r²SCAN", "program": "our DFT code", "energy_above_hull_meV_per_atom": 42, "magnetic_order": "none"}, "notes_on_the_results": {"notes": ["VASP then ran DD-RSH-CAM on three of the defect's structures and on the perfect cell, with the atoms held. Those are the states that were stable in r²SCAN or might become so, and the hybrid hasn't tested any other charge. The valence-band top is the perfect cell's highest level, moved by r²SCAN's step from its k-point to the true top, and the gap of 9.8 eV is DD-RSH-CAM's by our DFT code. DD-RSH-CAM's share of exact exchange falls from 100% at short range to 42% at long range, which is the inverse of the crystal's electronic permittivity, and is half way between at 0.4 Å.", "As the Fermi level rises through the gap, the defect's charge goes from +1 to −1. (+1/−1) lies 7.64 eV above the valence-band top and 2.19 eV below the conduction-band bottom. It takes more than one electron at once (negative U), and there the charge 0 lies 0.34 eV higher.", "Counting from the valence-band top, the study from r²SCAN's energies, in HSE06's gap of 6.6 eV, has (+1/−1) at 5.05 eV. That puts (+1/−1) 1.58 eV below HSE06's conduction-band bottom.", "At a charge of +1, it has 4 O at 1.53 Å, where Si had 4 O at 1.62 Å. At a charge of −1, it has 4 O at 1.46 to 1.57 Å, where Si had 4 O at 1.62 Å, and lies 0.4 Å off the site, and 2 O atoms have moved 0.8 to 0.9 Å off their sites.", "At a charge of −1, DD-RSH-CAM leaves a force of 2.2 eV/Å, net of any in the perfect cell, on an atom, so that state might gain up to some tenths of an eV by relaxing.", "The remaining notes are on the crystal's structure and ground state.", "The crystal's relaxation moved far from the starting structure."]}, "run_times": {"this_property": ["Our DFT code, r²SCAN DFPT permittivity and Born charges with their ground state (18 atoms, 45 k-points, further k-points of its own for the field's response): 19 s on 16 vCPUs (AMD EPYC).", "Our DFT code, RPA@r²SCAN dielectric matrix at one q-point with its ground state (18 atoms, 3 k-points, 1,049 empty bands, 150 eV screening cutoff): 31 s on 16 vCPUs (Intel Xeon).", "Our DFT code, DD-RSH-CAM single point (18 atoms, 24 k-points): 40 s on 16 vCPUs (Intel Xeon).", "Our DFT code, r²SCAN single point (18 atoms, 45 k-points): 8 s on 4 vCPUs (Intel Xeon 6975P-C).", "Our DFT code, HSE06 single point (18 atoms, 24 k-points): 36 s on 16 vCPUs (AMD EPYC).", "Our DFT code, r²SCAN single point with band energies (18 atoms, 90 k-points, bands at 4 k-points): 16 s on 4 vCPUs (AMD EPYC).", "Our DFT code, r²SCAN DFPT Γ-point phonons, permittivity and Born charges with their ground state (18 atoms, 45 k-points, further k-points of its own for the field's response): 29 s on 16 vCPUs (AMD EPYC).", "pydefect, finite-size charge corrections, 12 runs: 2 to 3 s each on 4 vCPUs (Intel Xeon), summing to 29 s.", "Its runs, timed or not, include those on the perfect crystal, and the semilocal search for the defect's structures."]}}